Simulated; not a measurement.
{"formula": "Sr9Cu2Zn4O14", "space_group": "C2/m", "property": "point defect", "of": {"defect": "interstitial H"}, "method": {"name": "r²SCAN supercell at one k-point, searched from several starting structures in PBEsol, corrected for its size, and set against HSE06's band edges", "program": "VASP 6.6.1, with our DFT code for the band edges and the permittivity, and pydefect 0.10.1 for the correction", "known_error": "Hydrogen's levels were 0.07 eV from measured ones on average in eight semiconductors, though in wide gaps it came out deep where a shallow state is also seen; formation energies were 0.5 eV off for Schottky and Frenkel pairs, nearly all in halides, and a like calculation of neutral oxygen vacancies was 0.8 eV off."}, "notes": ["Charges from +1 to −1 were calculated, in a supercell of 87 atoms whose images lie 10.8 Å apart. There, at one mean-value k-point, away from Γ, VASP relaxed twelve defect structures with PBEsol, and then, with r²SCAN, the best at each charge that the defect held. A relaxation stops, often at its first step in the second functional, once it is predicted to gain under 4 meV more in the first or 8 meV in the second, and that gain is counted. One that runs out of steps may have up to 50 meV left. The size correction (after Kumagai and Oba) uses a static permittivity of 12.0 to 13.2 by axis.", "Only its likeliest places were calculated, so a lower one may have been missed. Only the nearest neighbours are listed, so longer bonds may be left out. HSE06 often makes so wide a gap too narrow, by a few tenths of an eV or, in the widest, by over 2 eV, so levels may lie further from one edge or both than is given, and one just inside the true gap may be missed. The edges' error also passes into the formation energies of charged states, and of those with a shallow or localised carrier.", "The remaining notes are on the crystal's structure and ground state.", "r²SCAN binds monovalent Cu in oxides too weakly against divalent Cu and the metal, by about 0.1 eV for each Cu atom in our test against measurement. So it makes Cu₂O unstable against CuO and Cu, though the real one is stable.", "r²SCAN puts Cu's and Ag's filled d levels too high, so such a compound's gap is typically 0.8 to 1.5 eV too narrow, and can close."], "caution": "Some of these results are doubtful; see the notes after them.", "structure": {"cell": {"a": 22.109, "b": 3.614, "c": 11.298, "beta": 98.62}, "sites": [["Sr", "2a", 0, 0, 0], ["Sr", "4i", 0.0096, 0, 0.3087], ["Sr", "4i", 0.1866, 0, 0.3977], ["Sr", "4i", 0.1862, 0, 0.7251], ["Sr", "4i", 0.1934, 0, 0.0703], ["Cu", "4i", 0.3933, 0, 0.1238], ["Zn", "4i", 0.3899, 0, 0.7972], ["Zn", "4i", 0.3975, 0, 0.4616], ["O", "4i", 0.0811, 0, 0.5906], ["O", "4i", 0.0936, 0, 0.1437], ["O", "4i", 0.2974, 0, 0.7689], ["O", "4i", 0.3033, 0, 0.4297], ["O", "4i", 0.3095, 0, 0.0986], ["O", "4i", 0.4114, 0, 0.6355], ["O", "4i", 0.4748, 0, 0.1497]], "relaxed_in": "r²SCAN", "starting_structure": "a measured one from the Crystallography Open Database"}, "values": {"host_band_gap_eV": 3.63, "stable_charges": [1, -1], "transition_levels": [{"charges": "+1/-1", "above_valence_band_eV": 2.47, "below_conduction_band_eV": 1.16}], "formation_energy_with_fermi_level_at_valence_band_top_eV": {"+1": -0.99, "-1": 3.95}, "formation_energy_with_fermi_level_in_mid_gap_eV": 0.83, "growth_for_these_energies": {"favours_the_defect": "most", "chemical_potentials_from_elements_at_0_K_eV": {"H": -0.96}, "in_equilibrium_with": ["elemental Cu", "solid SrO from the Materials Project", "solid Sr₂CuO₃ from the Materials Project", "solid Sr(OH)₂ from the Materials Project"]}}, "ground_state": {"method": "r²SCAN", "program": "our DFT code", "energy_above_hull_meV_per_atom": 2, "magnetic_order": "none"}, "notes_on_the_results": {"notes": ["Aligned by the mean electrostatic potential, HSE06's valence-band top lies 1.03 eV below r²SCAN's, and its conduction-band bottom 0.26 eV above r²SCAN's, whose gap is 2.34 eV with the supercell's settings. Unless it is said below, a deep level stays put while those edges move, so its depth changes by that edge's shift.", "The level (+1/−1) takes more than one electron at once (negative U), and there the charge 0 lies 0.38 eV higher with its electron self-trapped (and its self-interaction taken out).", "At a charge of +1, it has 1 O at 0.97 Å. At a charge of −1, it has 2 Zn at 1.86 to 1.94 Å.", "These energies put the crystal 2 meV per atom above its competing phases of other formulas, which is within the functional's error, so it is taken as level with them, which narrows the chemical potentials' range or fixes them. From H₂ gas at 1000 K and 1 bar, whatever else that would form, H⁺ costs −1.24 eV with the Fermi level at the valence-band top.", "The following capture's numbers are only for information, and aren't settled, since one of its two states is never stable. At a charge of 0 the defect can capture a hole from the valence-band top, which frees 2.85 eV. The atoms then move, by 5.4 amu^½ Å in mass-weighted distance, and give 1.48 eV to phonons, so the emission peaks at 1.37 eV. Of that relaxation, 0.29 eV is the correction for the cell's size, mostly for the ions' polarisation beyond it. The motion and its forces are only those within the cell. By the forces that set off that motion, the phonons' mean energy is 64 meV, and so the Huang–Rhys factor is 23. That makes the band 0.72 eV wide at half its height in the cold, and 0.79 eV at 300 K. The two states' parabolas cross 0.32 eV up, which is the classical barrier to capture without light. Any error in HSE06's gap passes into these energies. This capture is at the level (+1/0), 2.85 eV above the valence-band top and 0.78 eV below the conduction-band bottom. That isn't among the levels above, since the state at a charge of 0 misses being stable by 0.38 eV where it comes nearest. In that state the electron traps itself. 29% of its orbital is on one Zn, with 40% in all on four O nearby. The Zn's 4 bonds to O, of 1.90 to 2.22 Å, lengthen by between 0.01 and 0.77 Å. The Zn moves 0.19 Å relative to those neighbours.", "With the Fermi level at the valence-band top, the formation energy is 1.86 eV at a charge of 0. By these runs that charge is never stable.", "H₂ and O₂ are taken as no richer than at 1000 K and 1 bar, and all else is at 0 K. Steam and hydrogen's other gaseous compounds are counted only as solids at 0 K, so in a crystal that hydrogen reduces easily the true formation energy is higher. With the Fermi level less than 0.99 eV above the valence-band top its energy is below zero, so it would form until it had pushed the Fermi level back."]}, "run_times": {"this_property": ["Our DFT code, r²SCAN single point (29 atoms, 40 k-points): 28 s on 4 vCPUs (AMD EPYC).", "Our DFT code, HSE06 single point with band energies (29 atoms, 40 k-points, bands at 2 k-points): 4.3 min on 32 vCPUs (AMD EPYC).", "Our DFT code, r²SCAN single point with band energies (29 atoms, 60 k-points, bands at 4 k-points): 11 s on 16 vCPUs (AMD EPYC).", "Our DFT code, r²SCAN DFPT Γ-point phonons, permittivity and Born charges with their ground state (29 atoms, 40 k-points, further k-points of its own for the field's response): 3.1 min on 16 vCPUs (AMD EPYC).", "pydefect, finite-size charge corrections, 15 runs: 2 to 3 s each on 4 vCPUs (AMD EPYC), summing to 38 s.", "Its runs, timed or not, include those on the perfect crystal, and any on an element, but not those behind its hull of competing phases."]}}